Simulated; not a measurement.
{"formula": "Y3GaO6", "space_group": "Cmc2_1", "property": "piezoelectric response", "method": {"name": "r²SCAN, from the Berry phases and stresses of strained cells, the Born charges and the vibrations at Γ, at 0 K", "program": "dft", "known_error": "In our tests of r²SCAN on three crystals like wurtzite, d₃₃ was 2 to 20% from the measured one, and a soft crystal's coefficients, or those whose electrons' and atoms' parts largely cancel, can be much further off."}, "notes": ["The coefficients are the independent ones of one domain, in Voigt's notation, with x along a and y in the plane of a and b. e is for a held strain, and d for a free crystal.", "The remaining notes are on the crystal's structure and ground state.", "The gap in r²SCAN is typically 20 to 30% too narrow, by our tests."], "values": {"largest_longitudinal_e_C_per_m2": 0.27, "largest_longitudinal_d_pC_per_N": 2.3, "largest_shear_d_pC_per_N": 5.6, "size_of_hydrostatic_d_pC_per_N": 0.4, "largest_longitudinal_g_mV_m_per_N": 19.2, "largest_thickness_coupling_k2_percent": 0.3, "largest_shear_thickness_coupling_k2_percent": 1.4, "largest_clamped_film_e31f_C_per_m2": 0.36, "largest_harvesting_figure_GPa": 1.0, "e_C_per_m2": {"e15": 0.3, "e24": 0.2, "e31": -0.06, "e32": -0.23, "e33": 0.21}, "d_pC_per_N": {"d15": 5.6, "d24": 3.2, "d31": -0.2, "d32": -1.3, "d33": 1.1}, "elastic_constants_GPa": {"C11": 267, "C12": 80.5, "C13": 92.9, "C22": 251, "C23": 92.1, "C33": 314, "C44": 60.9, "C55": 54.0, "C66": 50.3}}, "structure": {"cell": {"a": 8.845, "b": 11.095, "c": 5.403}, "sites": [["Y", "4a", 0, 0.1023, 0], ["Y", "8b", 0.1933, 0.3946, 0.0467], ["Ga", "4a", 0, 0.3068, 0.5786], ["O", "4a", 0, 0.2849, 0.2421], ["O", "4a", 0, 0.4601, 0.7219], ["O", "8b", 0.1575, 0.2361, 0.7565], ["O", "8b", 0.1604, 0.0167, 0.2742]], "relaxed_in": "r²SCAN", "starting_structure": "a calculated one from the Materials Project"}, "ground_state": {"method": "r²SCAN", "program": "dft", "energy_above_hull_meV_per_atom": 1, "magnetic_order": "none"}, "notes_on_the_results": {"notes": ["The longitudinal e is largest in size along (x, y, z) = (0.68, 0.00, 0.73), at +0.27 C/m². Of that, −0.06 comes from the electrons with the atoms held, and +0.33 from the atoms' shifts.", "A plate's most nearly longitudinal thickness vibration has a coupling k² of up to 0.3%, with the plate's normal along (x, y, z) = (0.70, 0.00, 0.71). Along it, the static permittivity with the cell held is 13.6, and the stiffness against stretching is 246 GPa. A shear thickness vibration's k² is up to 1.4%, with the normal along a.", "In a film that its substrate holds in the plane, the transverse coefficient e₃₁,f, which is the charge on its faces for a stretch in the plane, is up to 0.36 C/m² in size, with the film's normal along (x, y, z) = (0.87, 0.00, 0.49). The harvesting figure e₃₁,f²/ε is up to 1.0 GPa, with the normal along (x, y, z) = (0.87, 0.00, 0.49), where the film's relative permittivity is 13.8.", "In size, the largest longitudinal d is 2.3 pC/N, along (x, y, z) = (0.76, 0.00, 0.65). The largest voltage coefficient g of a plate with electrodes on its faces, which is d over the free crystal's permittivity, both along its normal, is 19.2 mV m/N, along (x, y, z) = (0.76, 0.00, 0.65). The largest shear coefficient of any cut is 5.6 pC/N in size, with the field along a, and the shear in a plane that contains the field. The hydrostatic coefficient, which is the polarisation that an equal pressure on all sides gives, is 0.4 pC/N in size. For a field along the polar axis, in whichever sense gives the larger result, the least of the three principal strain coefficients is −1.1 pC/N."]}, "run_times": {"this_property": ["r²SCAN DFPT Γ-point phonons, permittivity and Born charges with their ground state (20 atoms, 48 k-points, 96-point k-mesh for the field's response in a reduced basis): 5.2 min on 16 vCPUs (AMD EPYC).", "r²SCAN single point with Berry-phase polarisation, 7 runs (20 atoms, 80 k-points): 56 to 69 s each on 4 vCPUs (AMD EPYC), summing to 7.4 min.", "Together these used 1.9 vCPU-hours."]}}